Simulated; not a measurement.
{"formula": "CrGeS3", "space_group": "R-3", "property": "magnetic ordering temperature, exchange couplings and magnons", "method": {"name": "r²SCAN+rVV10 fit to collinear orders' energies, with a classical Monte Carlo", "program": "The DFT code and UppASD 6.0.2", "known_error": "On insulators in our tests, it came within a quarter of the measured ordering temperature for 8 of 17, and was mostly too high."}, "notes": ["The couplings are from the energies of collinear orders, with the relaxed crystal held. 13 runs were made, in cells of up to 20 atoms. The k-meshes have 24 to 64 points.", "The magnons are from linear spin-wave theory without anisotropy.", "The Curie–Weiss temperature is much rougher than an ordering temperature, and can have the wrong sign where couplings compete.", "A coupling's neighbours are the number of such pairs that an atom of its first site has, on average.", "With the same couplings, quantum spins S would have mean-field and Curie–Weiss temperatures (S + 1)/S times as large as these classical ones.", "For Cr, Mn, Fe and Ni, r²SCAN's couplings are about 1.2 to 2.2 times too strong (judging by Alaei et al., arXiv:2504.15764). Classical spins order too low, which partly hides that in the temperature.", "The remaining notes are on the crystal's structure and ground state.", "Without a U, the gap in r²SCAN+rVV10 of a compound with moments on an open d shell can be several times too narrow.", "r²SCAN+rVV10 can choose the wrong magnetic order, or give one to a crystal that really has none."], "values": {"neel_temperature_K": 24, "mean_field_temperature_K": 39, "curie_weiss_temperature_K": -27, "model_keeps_the_order": true, "magnon_bandwidth_meV": 6.9, "fastest_magnon_speed_km_per_s": 2.3, "mean_spins_with_what_they_induce_μB": {"Cr": 3.0}, "chief_couplings": [{"pair": "Cr–Cr", "distance_Å": 3.46, "neighbours": 3, "spins": "opposed", "J_meV": -3.11}, {"pair": "Cr–Cr", "distance_Å": 5.99, "neighbours": 6, "spins": "parallel", "J_meV": -0.04}, {"pair": "Cr–Cr", "distance_Å": 6.22, "neighbours": 1, "spins": "opposed", "J_meV": -0.45}, {"pair": "Cr–Cr", "distance_Å": 6.91, "neighbours": 3, "spins": "opposed", "J_meV": 0.2}, {"pair": "Cr–Cr", "distance_Å": 7.13, "neighbours": 6, "spins": "parallel", "J_meV": 0.32}, {"pair": "Cr–Cr", "distance_Å": 7.15, "neighbours": 3, "spins": "opposed", "J_meV": 0.22}]}, "structure": {"cell": {"a": 5.987, "c": 18.722}, "sites": [["Cr", "6c", 0, 0, 0.1661], ["Ge", "6c", 0, 0, 0.4384], ["S", "18f", 0.0021, 0.3677, 0.4175]], "relaxed_in": "r²SCAN+rVV10", "starting_structure": "a calculated one from the Alexandria database"}, "ground_state": {"method": "r²SCAN+rVV10", "program": "dft", "energy_above_hull_meV_per_atom": 30, "magnetic_order": "antiferromagnetic"}, "notes_on_the_results": {"notes": ["They are fitted to E = −Σ J e·e over pairs of unit vectors, so a positive J favours parallel spins. There are 6 couplings, out to 7.2 Å, which take in those of longer bonds. The fit misses the energies by 0.05 meV per spin, where those energies span 11 meV per spin.", "All of one atom's couplings add up to: Cr +10.2 meV. In such a sum each counts as positive where it favours this order. In the model, parallel spins lie 8.5 meV per spin above this order, with the structure held.", "In the model this order is stable against every small turn, so no spiral, canting or other order lies lower."]}, "run_times": {"this_property": ["r²SCAN+rVV10 single point, 2 runs (10 atoms, 4×4×4 k-mesh, spin-polarised): 13 s each on 4 vCPUs (AMD EPYC).", "r²SCAN+rVV10 single point, 11 runs (20 atoms, spin-polarised): from 5 s (32 k-points) to 15 s (24 k-points) on 16 vCPUs (AMD EPYC), summing to 91 s.", "UppASD, classical Heisenberg Monte Carlo temperature scan with the model's ground state and spin waves (2 spins and 22 couplings per cell, supercells of some thousands of spins): 26 s on 16 vCPUs (AMD EPYC).", "Together these used 33 vCPU-minutes."]}}